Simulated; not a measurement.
{"formula": "W2Se3S", "space_group": "P-6m2", "property": "Raman spectrum", "method": {"name": "harmonic modes at Γ, from force constants by displacements in r²SCAN+rVV10, and Born charges and Raman tensors by perturbation theory in r²SCAN, with Placzek's formula for a powder's areas at 532 nm and 300 K, off resonance", "program": "The DFT code, with our own scripts for the modes, their symmetries and their areas", "known_error": "In our tests on 40 insulators, half of 110 measured Raman lines were met within 1.4%, and nine in ten within 7%; the line of largest area was the one that is measured strongest in 8 of 10 crystals (whose spectra we took from memory), and no efficiency was set against a measured one."}, "notes": ["Strongest means of largest area. Widths aren't calculated, and a narrow line may stand taller.", "Only a few kinds of bond are examined in naming a mode's motion, so it may also stretch others.", "Polar modes are given at their transverse frequencies, with only the Raman area that is scattered within about 15 cm⁻¹ of those. Their longitudinal and oblique waves scatter at other frequencies, and are left out of the lines, the total and the shares.", "The values leave out spin–orbit coupling."], "caution": "Some of these results are doubtful; see the notes after them.", "values": {"lines_allowed_by_symmetry": 16, "strongest_line_cm-1": 255, "strongest_line_percent_of_area": 53, "strongest_line_efficiency_1e-9_per_cm_per_sr": 2400, "total_efficiency_1e-9_per_cm_per_sr": 4500, "lines": [{"frequency_cm-1": 15, "symmetry": "E″", "area_percent_of_strongest": null, "kinetic_energy_and_motion": "W 54%, Se 46%"}, {"frequency_cm-1": 16, "symmetry": "E′", "area_percent_of_strongest": null, "kinetic_energy_and_motion": "W 63%, Se 27%"}, {"frequency_cm-1": 23, "symmetry": "E′", "area_percent_of_strongest": null, "kinetic_energy_and_motion": "W 62%, Se 28%"}, {"frequency_cm-1": 26, "symmetry": "A1′", "area_percent_of_strongest": null, "kinetic_energy_and_motion": "W 54%, Se 46%"}, {"frequency_cm-1": 176, "symmetry": "E″", "area_percent_of_strongest": "<1", "kinetic_energy_and_motion": "Se 100%"}, {"frequency_cm-1": 176, "symmetry": "E′", "area_percent_of_strongest": "<1", "kinetic_energy_and_motion": "Se 100%"}, {"frequency_cm-1": 177, "symmetry": "E″", "area_percent_of_strongest": "<1", "kinetic_energy_and_motion": "Se 100%"}, {"frequency_cm-1": 250, "symmetry": "E′", "area_percent_of_strongest": 14, "kinetic_energy_and_motion": "Se 54%, W 46%; stretches W–Se"}, {"frequency_cm-1": 250, "symmetry": "E″", "area_percent_of_strongest": "<1", "kinetic_energy_and_motion": "Se 54%, W 46%; stretches W–Se"}, {"frequency_cm-1": 250, "symmetry": "E′", "area_percent_of_strongest": 12, "kinetic_energy_and_motion": "Se 54%, W 46%; stretches W–Se"}, {"frequency_cm-1": 252, "symmetry": "A1′", "area_percent_of_strongest": 2, "kinetic_energy_and_motion": "Se 100%; stretches W–Se"}, {"frequency_cm-1": 255, "symmetry": "A1′", "area_percent_of_strongest": 100, "kinetic_energy_and_motion": "Se 100%; stretches W–Se"}, {"frequency_cm-1": 286, "symmetry": "E″", "area_percent_of_strongest": "<1", "kinetic_energy_and_motion": "S 100%; stretches W–S"}, {"frequency_cm-1": 313, "symmetry": "A1′", "area_percent_of_strongest": "<1", "kinetic_energy_and_motion": "Se 54%, W 46%; stretches W–Se"}, {"frequency_cm-1": 340, "symmetry": "E′", "area_percent_of_strongest": 40, "kinetic_energy_and_motion": "S 74%, W 26%; stretches W–S"}, {"frequency_cm-1": 418, "symmetry": "A1′", "area_percent_of_strongest": 20, "kinetic_energy_and_motion": "S 100%; stretches W–S"}], "optical_modes_by_where_symmetry_allows_them": {"Raman": "5A1′ + 5E″", "infrared": "6A2″", "Raman and infrared": "6E′"}, "mean_electronic_permittivity": 11.54}, "structure": {"cell": {"a": 3.265, "c": 25.983}, "sites": [["W", "1a", 0, 0, 0], ["W", "1b", 0, 0, 0.5], ["W", "2h", "1/3", "2/3", 0.2543], ["Se", "2g", 0, 0, 0.1897], ["Se", "2g", 0, 0, 0.3188], ["Se", "2h", "1/3", "2/3", 0.0646], ["S", "2h", "1/3", "2/3", 0.441]], "relaxed_in": "r²SCAN+rVV10", "starting_structure": "a calculated one from the Alexandria database"}, "ground_state": {"method": "r²SCAN+rVV10", "program": "dft", "energy_above_hull_meV_per_atom": 10, "magnetic_order": "none"}, "notes_on_the_results": {"notes": ["Its lines under 50 cm⁻¹ aren't counted among the strongest, in the shares or in the efficiencies. They lie close to the laser's own line, and their areas go nearly as the inverse square of an unsure frequency. As calculated, and in percent of the strongest line above 50 cm⁻¹, those areas are under 1 at 15, under 1 at 16, 11 at 23 and under 1 at 26 cm⁻¹.", "In the vibration at 255 cm⁻¹, with the largest move of an atom taken as 0.1 Å, the first-order changes of length include +0.05 to +0.07 Å for W–Se (2.52 Å long).", "With a least direct gap of only 0.78 eV in r²SCAN+rVV10, the Raman strengths are rough, and in our test a gap of 1.2 eV gave ZnO the wrong strongest line. They grow fast as a gap narrows, so any error in the gap shows in them, and a laser of 2.33 eV that is near the real gap, or above it, gives other strengths, by resonance.", "The lowest frequency is too near zero to tell whether the crystal would distort, since for such a vibration a real one under 20 cm⁻¹ can't be told from an imaginary one.", "A separate calculation of its harmonic spectrum, by frozen waves, found no imaginary mode at its own wavevectors.", "The remaining notes are on the crystal's structure and ground state.", "At its size, the gap in r²SCAN+rVV10 is typically 20 to 40% too narrow, by our tests, and can be under half the real one."]}, "run_times": {"this_property": ["r²SCAN+rVV10 finite-difference Γ-point phonons with their ground state (12 atoms, 288 k-points): 3.1 min on 16 vCPUs (AMD EPYC).", "r²SCAN DFPT permittivity and Born charges with their ground state (12 atoms, 288 k-points, further k-points of its own for the field's response): 61 s on 16 vCPUs (AMD EPYC).", "r²SCAN DFPT Raman tensors and χ⁽²⁾ with their ground state (12 atoms, 49 k-points, 512-point k-mesh for the density and further k-points of its own for the field's response): 8.5 min on 16 vCPUs (AMD EPYC).", "Together these used 3.4 vCPU-hours."]}}